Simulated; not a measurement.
{"formula": "ScPaSe4", "space_group": "C2/m", "property": "Bader charges", "method": {"name": "r²SCAN+rVV10, with Bader's analysis of the density", "program": "our DFT code", "known_error": "In our tests on over 100 crystals, our DFT code's and VASP's mean charges of an element differed by 0.01 e in the median, and by about 0.3 e at most, in perchlorates, where our DFT code's match a calculation with all the electrons."}, "notes": ["A Bader charge is not an oxidation state: in a salt it's usually smaller, and in an alloy it also counts how the atoms share the space.", "Our own script averages the atoms' charges, and gives any maximum of the density on a bond between two like atoms of a non-metal or metalloid to those atoms.", "The values leave out spin–orbit coupling.", "The remaining notes are on the crystal's structure and ground state.", "Few compounds of Pa have been made, so a missing competing phase is likelier than usual.", "The gap in r²SCAN+rVV10 is typically 20 to 30% too narrow, by our tests.", "With spin–orbit coupling a gap in r²SCAN+rVV10 is usually too narrow, so it needn't be nearer the real one than the gap without."], "values": {"mean_charges_e": {"Sc": 1.8, "Pa": 2.16, "Se": -0.99}, "mean_basin_volumes_Å3": {"Sc": 10.9, "Pa": 19.8, "Se": 34.6}}, "structure": {"cell": {"a": 14.081, "b": 4.045, "c": 6.788, "beta": 119.09}, "sites": [["Sc", "2a", 0, 0, 0], ["Pa", "2d", 0, 0.5, 0.5], ["Se", "4i", 0.1251, 0, 0.7967], ["Se", "4i", 0.38, 0, 0.7167]], "relaxed_in": "r²SCAN+rVV10", "starting_structure": "a calculated one from the Alexandria database"}, "ground_state": {"method": "r²SCAN+rVV10", "program": "our DFT code", "energy_above_hull_meV_per_atom": 22, "magnetic_order": "none"}, "run_times": {"this_property": ["Our DFT code, r²SCAN+rVV10 single point with Bader charges (6 atoms, 243 k-points): 63 s on 4 vCPUs (Intel Xeon)."]}}